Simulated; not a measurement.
{"formula": "Zr2Pt2GaSb", "space_group": "I-42d", "property": "lattice thermal conductivity", "of": {"temperature_K": 300}, "method": {"name": "the phonons' Boltzmann equation with three-phonon, four-phonon and isotope scattering, and wave-like tunnelling between branches, on forces from r²SCAN", "program": "The DFT code, phono3py 4.13 and FourPhonon 1.3, with our own scripts for the force constants", "known_error": "In our test of r²SCAN near 300 K on 44 crystals that are bonded in three dimensions, it lay typically 13% above single crystals' measured values and 50% above polycrystals', and one in ten was off by a factor of 2."}, "notes": ["The conductivity is a mean over directions, for the perfect lattice as it is at 0 K, whether or not that survives to this temperature.", "The force constants were fitted to the forces in 118 randomly displaced supercells, with Born charges found by perturbation theory with r²SCAN.", "The strongest bonds set the cubic forces' share, which says little of a loosely held atom.", "The carriers' medians are weighted by the heat that each mode carries, and that of the free path needn't be the product of the other two. These medians follow whichever modes still carry the heat, so more scattering can raise them.", "Branches are counted from the lowest at each wavevector.", "The phonons' mesh has 810 wavevectors, and a listed mode's share of the heat is that of all its equivalent wavevectors together. The modes nearest Γ also stand for the longer waves that the mesh misses, so their shares, and those of the lowest frequencies, depend on the mesh.", "Tunnelling between branches is in the conductivity, and is left out of the shares of the heat and of the medians.", "The crystal is taken as perfectly ordered, and any mixing of its elements on one kind of site, as in a solid solution, would usually lower the conductivity, and greatly if their masses differ widely.", "Wavevectors q are in the reciprocal axes of the conventional cell.", "The values leave out spin–orbit coupling.", "The remaining notes are on the crystal's structure and ground state.", "In an intermetallic compound, boride, carbide or silicide of a transition metal, the gap in r²SCAN can be too wide as well as too narrow.", "With spin–orbit coupling a gap in r²SCAN is usually too narrow, so it needn't be nearer the real one than the gap without."], "structure": {"cell": {"a": 6.292, "c": 12.567}, "sites": [["Zr", "8c", 0, 0, 0.2446], ["Pt", "8d", 0.2443, 0.25, 0.125], ["Ga", "4a", 0, 0, 0], ["Sb", "4b", 0, 0, 0.5]], "relaxed_in": "r²SCAN", "starting_structure": "a calculated one from the Open Quantum Materials Database"}, "values": {"conductivity_W_per_m_K": 12, "conductivity_by_axis_W_per_m_K": {"a": 12, "b": 12, "c": 12}, "isotopically_pure_conductivity_W_per_m_K": 12, "conductivity_in_100_nm_grains_W_per_m_K": 6.6, "conductivity_by_axis_within_one_100_nm_grain_W_per_m_K": {"a": 6.8, "b": 6.8, "c": 6.3}, "frequency_below_which_heat_is_carried_in_100_nm_grains_cm-1": {"50%": 77, "90%": 144}, "percent_of_heat_by_the_lowest_three_branches_in_100_nm_grains": 54, "lattice_thermal_diffusivity_mm2_per_s": 6.4, "isochoric_heat_capacity_MJ_per_m3_K": 1.9, "heat_carriers": {"median_free_path_nm": 66, "median_speed_km_per_s": 2.3, "median_lifetime_ps": 26, "percent_of_heat_capacity_that_carries_half_the_heat": 1.6}, "frequency_below_which_heat_is_carried_cm-1": {"50%": 56, "90%": 116}, "percent_of_heat_by_frequency_cm-1": {"0 to 20": 8, "20 to 40": 25, "40 to 60": 19, "60 to 80": 17, "80 to 100": 13, "100 to 120": 8, "120 to 140": 3, "140 to 160": 4, "over 160": 2}, "percent_of_heat_by_branch": {"1": 23, "2": 19, "3": 29, "4": 3, "5": 3, "6": 2, "7 to 36": 21}, "modes_that_carry_the_most_heat": [{"branch": 3, "at": "q = (1/9, 0, 0)", "equivalent_wavevectors": 4, "frequency_cm-1": 27, "speed_km_per_s": 4.5, "lifetime_ps": 160, "percent_of_heat": 4.4}, {"branch": 3, "at": "q = (0, 0, 1/5)", "equivalent_wavevectors": 2, "frequency_cm-1": 24, "speed_km_per_s": 4.5, "lifetime_ps": 320, "percent_of_heat": 3.7}, {"branch": 3, "at": "q = (1/9, 0, 1/5)", "equivalent_wavevectors": 8, "frequency_cm-1": 38, "speed_km_per_s": 4.6, "lifetime_ps": 69, "percent_of_heat": 3.2}, {"branch": 3, "at": "q = (1/9, 1/9, 1/5)", "equivalent_wavevectors": 8, "frequency_cm-1": 47, "speed_km_per_s": 4.6, "lifetime_ps": 46, "percent_of_heat": 1.9}, {"branch": 1, "at": "q = (1/9, 0, 1/5)", "equivalent_wavevectors": 8, "frequency_cm-1": 18, "speed_km_per_s": 2.3, "lifetime_ps": 170, "percent_of_heat": 1.9}, {"branch": 2, "at": "q = (1/9, 0, 0)", "equivalent_wavevectors": 4, "frequency_cm-1": 16, "speed_km_per_s": 2.6, "lifetime_ps": 190, "percent_of_heat": 1.8}, {"branch": 1, "at": "q = (1/9, 0, 0)", "equivalent_wavevectors": 4, "frequency_cm-1": 16, "speed_km_per_s": 2.6, "lifetime_ps": 190, "percent_of_heat": 1.8}, {"branch": 2, "at": "q = (1/9, 0, 1/5)", "equivalent_wavevectors": 8, "frequency_cm-1": 21, "speed_km_per_s": 2.6, "lifetime_ps": 110, "percent_of_heat": 1.7}], "heat_capacity_weighted_anharmonic_linewidth_percent_of_frequency": 0.41, "cubic_forces_at_classical_thermal_displacements_percent_of_harmonic": 14, "four_phonon_percent_of_heat_carrying_phonons_scattering": 4, "tunnelling_percent_of_conductivity": 3}, "ground_state": {"method": "r²SCAN", "program": "dft", "energy_above_hull_meV_per_atom": 0, "magnetic_order": "none"}, "notes_on_the_results": {"notes": ["The conductivity would be 5% higher without four-phonon scattering, and 1% lower in the relaxation-time approximation.", "Our own correction for the longest sound waves, which phono3py's mesh samples poorly, gives 10% of the conductivity.", "The grains' walls are taken to scatter every phonon. The conductivity in grains includes 0.33 W/(m K) of tunnelling, which was calculated again with the walls' scattering added to the modes' widths. The values by axis within one grain include tunnelling.", "By the fitted force constants, the lowest optical mode at Γ is 98 cm⁻¹, moving the atoms mostly along c, with 87% of its kinetic energy on Pt; and the lowest mode of the waves that double the cell, at the zone-boundary point q = (0, 0, 1), is 64 cm⁻¹, moving the atoms mostly perpendicular to c, with 58% of its kinetic energy on Pt, 19% on Zr and 14% on Sb. A mode can be low because its atoms are heavy, so these shares needn't show which atom is held most loosely.", "A separate calculation of its harmonic spectrum, by frozen waves, found no imaginary mode at its own wavevectors."]}, "run_times": {"this_property": ["Drawing of randomly displaced supercells: 2 s on 4 vCPUs (AMD EPYC).", "r²SCAN single point, 112 runs: from 10 s (36 atoms, 12 k-points) to 51 s (60 atoms, 16 k-points) on 16 vCPUs, summing to 37 min.", "r²SCAN single point, 10 runs (36 atoms, 9 k-points): 33 to 36 s each on 4 vCPUs (AMD EPYC), summing to 5.8 min.", "r²SCAN DFPT permittivity and Born charges with their ground state (12 atoms, 5×5×5 k-mesh, further k-points of its own for the field's response): 22 s on 16 vCPUs (AMD EPYC).", "phono3py and FourPhonon, phonon Boltzmann transport with three-phonon scattering and randomly sampled four-phonon processes, after a fit of force constants to given forces (12 atoms, 810 three-phonon q-points): 3.8 min on 16 vCPUs (Intel Xeon).", "Together these used 11 vCPU-hours."]}}